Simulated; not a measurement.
{"formula": "NaZn2AlTe4", "space_group": "I-42m", "property": "band gap", "method": {"name": "HSE06, without phonons or spin–orbit coupling, but for the values that name the coupling", "program": "dft", "known_error": "In our tests on 150 semiconductors to which it gave 1 to 4 eV, HSE06 missed the measured gap by 0.3 eV on average, and was up to about 1 eV too narrow in ionic ones."}, "notes": ["The change that spin–orbit coupling makes to the gap is from HSE06 made self-consistent with it.", "In our tests on 16 gaps under 4 eV, HSE06 with the coupling was 0.2 eV narrower than measured on average, and it can be 1 eV narrower in an ionic crystal."], "values": {"band_gap_eV": 2.19, "gap_type": "direct", "valence_top_at": "Γ", "conduction_bottom_at": "Γ", "least_direct_gap_eV": 2.19, "band_gap_with_spin_orbit_eV": 1.93, "least_direct_gap_with_spin_orbit_eV": 1.93}, "structure": {"cell": {"a": 6.404, "c": 12.001}, "sites": [["Na", "2a", 0, 0, 0], ["Zn", "4d", 0, 0.5, 0.25], ["Al", "2b", 0, 0, 0.5], ["Te", "8i", 0.2295, 0.2295, 0.3675]], "relaxed_in": "r²SCAN+rVV10", "starting_structure": "a calculated one from the Alexandria database"}, "ground_state": {"method": "r²SCAN+rVV10", "program": "dft", "energy_above_hull_meV_per_atom": 59, "band_gap_eV": 1.74, "band_gap_with_spin_orbit_eV": 1.5, "magnetic_order": "none"}, "run_times": {"this_property": ["HSE06 single point with band energies (8 atoms, 75 k-points, bands at 5 k-points): 31 s on 16 vCPUs (Intel Xeon).", "HSE06 single point (8 atoms, 16 k-points): 9 s on 16 vCPUs (Intel Xeon).", "HSE06+SOC single point (8 atoms, 16 k-points): 39 s on 16 vCPUs (Intel Xeon).", "Together these used 21 vCPU-minutes."]}}